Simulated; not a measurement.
{"material": "amorphous SiO₂/largely crystalline HfO₂ with an oxide layer of 75% Yb and 25% Sr", "family": "dipole layers between amorphous silica and largely crystalline hafnia", "design": {"dopant": "Yb", "codopant": "Sr", "share": 25}, "added_cations_1e14_per_cm2": {"Sr": 1.81, "Yb": 5.44}, "method": "Learned potentials made this structure. NEP89 quenched the two films, and PET-MAD relaxed them, and then, with every mass set to 25 u, melted the middle of the stack at 5000 K, held it at 3200 K for 4.5 ps, cooled it to 1400 K in 9 ps and then to 100 K, and relaxed it. r²SCAN in VASP at 420 eV (PAW, Γ point, dipole correction) then relaxed it for up to 12 steps, towards 0.12 eV/Å. Atoms tagged 0 stayed where the potentials put them, and those tagged 2 moved as one body. A threshold shift is the vacuum step of a blank, which is the same stack with a layer of HfO₂, less this stack's. The learned potential is poor for open 4f shells, so it melted Lu in place of Yb, and only the DFT relaxation tells the two apart. There Yb is trivalent, with its 4f electrons held in the core, so their levels are left out of the gap. Our DFT code has no PAW file of Eu, Gd or Yb with 4f in the core, so VASP calculated these cells. The undoped ones are our DFT code's.", "check_against_measurements": "This method missed its check: for six elements, differences between mean shifts were 0.32 V off, where 0.25 was allowed and predicting no change gives 0.44. That supports a large change's direction, and not its size. The other quantities are unchecked. Measured with Sr alone, in other stacks: the most negative of five caps of unknown dose (Kirsch et al., Applied Physics Letters, 2008), whose shifts were 0.25 to 0.6 V in size (Sivasubramani et al., VLSI Symposium 2007). No measured shift was compared for Yb.", "limits": "There is no silicon channel, gate metal or fixed charge, and the layer was put at the interface by hand. The potentials have no explicit long-range electrostatics. PET-MAD's energies favour large dipoles more than r²SCAN's do, so it probably exaggerates differences between layers. The slab's free faces can set its gap. The melt's height is fixed by an assumed volume for each oxide, which the added thickness mostly repeats.", "note": "This is one small glass. Its step scatters from glass to glass by 0.6 to 1.2 V, depending on the layer, so only the mean of many is a prediction. A state's shares are of its weight inside VASP's PAW spheres, and another division would give other shares.", "zero_of_the_shifts": "The blank only adds HfO₂ to HfO₂, which should shift nothing, yet its vacuum step lies 0.26 ± 0.05 V from that of the stack with no layer, for an unknown cause. So the zero of these shifts is unsure by about that much, and those from the blank were mostly more negative than the measured ones.", "threshold_shift_of_all_cells_V": {"mean": -0.468, "standard_error": 0.078, "cells": 127, "mean_from_the_stack_with_no_layer": -0.205}, "r2SCAN": {"vacuum_step_hafnia_less_silica_eV": 0.701, "slab_gap_eV": 4.2, "highest_filled_state_shares": {"Si": 0.01, "O": 0.93, "Hf": 0.02, "Yb": 0.04, "Sr": 0.0}, "lowest_empty_state_shares": {"Si": 0.25, "O": 0.47, "Hf": 0.09, "Yb": 0.12, "Sr": 0.06}, "threshold_shift_V": -1.097, "largest_force_left_eV_per_angstrom": 0.127, "dopants": {"Sr": {"effective_coordination_number": 5.42, "oxygen_bond_angstrom": 2.573, "share_of_its_oxygens_on_Si": 0.82, "share_of_its_oxygens_on_Hf": 0.18}, "Yb": {"effective_coordination_number": 5.46, "oxygen_bond_angstrom": 2.233, "share_of_its_oxygens_on_Si": 0.54, "share_of_its_oxygens_on_Hf": 0.71}}, "Si_O_Si_bridges": 37, "oxygens_on_one_Si": 22, "O_O_bonds": 0}, "structure_from_the_learned_potentials": {"cell_angstrom": [10.5, 10.5, 30.0], "elements": "Si O O Si Si Si Si O O Si Si O Si O O O O O O Si O O Si O O O O Si O Si O Si O O O O O O Si O O O Si O Si O Si Si O Si O Si Si O O Si O O O O O O O Si O Si O O O O O O O O O O Hf O O O O O O Hf Hf O Hf Hf Hf Hf O Hf O O Hf Hf Hf O O O O O O Hf Hf O O O O O O O Hf O O Hf O O O O O Hf O Hf O O O O O O O Hf O Hf O Hf Hf O O O Hf O Hf Hf O O Yb Yb Sr O Yb Sr Yb O O O Yb O O Yb O O O", "tags": "1110011111001010100011011001101010001010101110000111001010011011011101011112112112111111121112112111212211211121221112212111221212211211211122111111111111111111111", "positions_angstrom": [[1.516, 1.179, 17.12], [3.13, 3.304, 10.722], [10.326, 10.001, 12.057], [3.596, 3.694, 6.555], [5.059, 10.08, 8.375], [8.754, 1.133, 14.412], [3.651, 4.387, 16.992], [2.894, 3.489, 15.864], [7.392, 0.5, 15.105], [4.732, 6.124, 11.597], [6.963, 6.134, 8.143], [6.933, 4.547, 8.433], [0.826, 0.001, 10.935], [4.485, 0.013, 5.165], [6.157, 3.222, 14.428], [4.47, 0.942, 7.679], [0.878, 6.904, 14.282], [0.477, 1.61, 7.822], [4.698, 9.013, 7.227], [1.615, 8.083, 7.014], [10.002, 4.844, 13.705], [10.314, 5.934, 9.276], [4.222, 6.594, 6.508], [1.236, 1.58, 10.902], [7.864, 3.439, 10.895], [10.227, 4.294, 7.164], [6.672, 10.283, 8.542], [3.705, 9.184, 11.118], [4.492, 9.936, 14.835], [5.058, 1.201, 6.162], [0.264, 3.985, 11.197], [3.952, 9.093, 5.764], [10.2, 10.458, 9.674], [4.401, 7.62, 5.227], [2.312, 8.982, 5.805], [0.42, 6.954, 6.942], [6.317, 6.433, 11.945], [8.428, 6.353, 7.44], [4.324, 3.784, 9.697], [5.656, 6.439, 7.25], [1.978, 4.402, 13.68], [4.059, 3.789, 8.103], [0.958, 5.595, 13.31], [4.43, 10.075, 12.272], [7.169, 3.289, 9.472], [4.502, 2.638, 5.711], [7.608, 0.792, 7.643], [0.862, 3.185, 7.639], [8.03, 2.126, 8.514], [7.544, 7.079, 11.041], [2.152, 9.561, 10.76], [1.512, 3.126, 10.542], [9.959, 5.845, 7.681], [2.048, 3.235, 6.539], [0.889, 6.276, 11.798], [10.395, 0.1, 8.076], [7.034, 7.022, 9.493], [1.39, 3.783, 9.066], [3.802, 5.15, 5.907], [4.52, 9.582, 9.773], [7.68, 8.567, 11.562], [8.996, 0.065, 7.214], [2.206, 10.019, 13.526], [3.645, 0.188, 13.677], [0.916, 9.347, 7.815], [10.284, 5.541, 10.836], [5.623, 2.795, 9.83], [8.798, 6.031, 11.345], [6.688, 1.162, 6.327], [4.638, 5.318, 10.185], [2.917, 7.122, 7.423], [9.82, 0.054, 14.921], [3.505, 0.206, 20.623], [1.36, 3.789, 20.249], [8.312, 9.384, 18.475], [6.797, 0.337, 24.835], [6.892, 2.295, 16.197], [0.834, 2.59, 17.629], [8.726, 6.113, 23.195], [4.871, 6.694, 18.346], [5.311, 10.102, 18.807], [9.991, 4.073, 22.454], [7.701, 5.593, 14.992], [9.607, 0.559, 18.992], [9.505, 6.32, 15.267], [9.533, 7.482, 16.954], [4.569, 1.632, 18.873], [5.984, 6.213, 20.038], [0.258, 2.462, 21.483], [5.324, 5.913, 23.705], [9.144, 7.434, 21.029], [5.659, 2.45, 21.847], [1.562, 1.288, 15.558], [3.637, 9.504, 23.663], [6.826, 10.059, 20.06], [10.417, 6.004, 21.893], [7.663, 7.691, 22.489], [4.078, 2.691, 20.609], [8.711, 10.411, 20.656], [7.46, 6.663, 18.711], [6.709, 4.914, 24.679], [2.51, 5.276, 17.773], [0.429, 7.614, 22.959], [5.557, 9.956, 23.645], [2.948, 6.822, 19.14], [6.5, 8.255, 20.826], [7.47, 2.78, 22.745], [6.343, 6.134, 22.05], [0.795, 6.412, 19.362], [3.979, 5.665, 20.463], [2.048, 2.576, 22.58], [2.699, 8.095, 20.806], [2.801, 0.648, 22.407], [6.122, 7.984, 23.815], [6.41, 8.29, 16.21], [9.384, 7.366, 18.942], [4.325, 5.211, 12.838], [6.442, 0.369, 22.028], [4.682, 4.2, 22.682], [0.906, 0.747, 20.436], [3.57, 6.645, 24.207], [3.008, 4.186, 21.521], [0.196, 8.964, 19.767], [2.098, 9.767, 19.466], [8.605, 9.37, 23.106], [9.949, 0.905, 22.55], [6.417, 1.748, 19.903], [8.961, 2.5, 24.784], [0.587, 10.459, 17.716], [1.897, 5.739, 22.172], [4.517, 1.391, 23.231], [0.604, 4.499, 18.428], [9.408, 2.403, 19.962], [8.239, 1.029, 23.666], [4.35, 3.472, 18.092], [10.218, 9.472, 21.807], [8.363, 4.156, 23.88], [2.922, 8.551, 18.057], [2.871, 0.787, 17.995], [6.573, 4.297, 20.265], [2.52, 7.772, 22.963], [1.515, 9.703, 22.711], [7.858, 3.4, 19.078], [4.116, 3.719, 14.188], [3.771, 1.822, 13.638], [5.403, 1.298, 16.95], [0.399, 9.086, 13.839], [0.743, 3.269, 15.27], [6.343, 8.524, 13.73], [3.976, 7.594, 11.466], [7.998, 3.816, 13.244], [8.093, 0.32, 10.983], [8.375, 9.281, 16.275], [7.081, 3.974, 17.311], [0.03, 4.908, 16.475], [9.275, 4.924, 19.115], [6.435, 6.108, 16.774], [8.923, 2.634, 15.102], [8.896, 8.119, 14.487], [4.711, 9.484, 16.888], [8.493, 1.618, 12.902], [8.26, 1.602, 17.779], [4.659, 5.133, 15.932]]}, "structure_after_r2SCAN": {"cell_angstrom": [10.5, 10.5, 30.0], "elements": "Si O O Si Si Si Si O O Si Si O Si O O O O O O Si O O Si O O O O Si O Si O Si O O O O O O Si O O O Si O Si O Si Si O Si O Si Si O O Si O O O O O O O Si O Si O O O O O O O O O O Hf O O O O O O Hf Hf O Hf Hf Hf Hf O Hf O O Hf Hf Hf O O O O O O Hf Hf O O O O O O O Hf O O Hf O O O O O Hf O Hf O O O O O O O Hf O Hf O Hf Hf O O O Hf O Hf Hf O O Yb Yb Sr O Yb Sr Yb O O O Yb O O Yb O O O", "tags": "1110011111001010100011011001101010001010101110000111001010011011011101011112112112111111121112112111212211211121221112212111221212211211211122111111111111111111111", "positions_angstrom": [[1.242, 1.457, 17.128], [3.125, 3.309, 10.72], [10.214, 10.115, 12.066], [3.596, 3.694, 6.555], [5.059, 10.08, 8.375], [8.494, 1.37, 14.461], [3.408, 4.631, 17.002], [2.697, 3.673, 15.893], [7.154, 0.764, 15.212], [4.68, 6.166, 11.583], [6.963, 6.134, 8.143], [6.933, 4.547, 8.433], [0.777, 0.059, 10.967], [4.485, 0.013, 5.165], [5.955, 3.446, 14.483], [4.47, 0.942, 7.679], [0.678, 7.141, 14.292], [0.477, 1.61, 7.822], [4.698, 9.013, 7.227], [1.615, 8.083, 7.014], [9.837, 5.062, 13.708], [10.306, 5.953, 9.272], [4.222, 6.594, 6.508], [1.184, 1.638, 10.94], [7.879, 3.53, 10.873], [10.227, 4.294, 7.164], [6.672, 10.283, 8.542], [3.646, 9.25, 11.125], [4.272, 10.093, 14.886], [5.058, 1.201, 6.162], [0.28, 4.078, 11.21], [3.952, 9.093, 5.764], [10.192, 10.484, 9.673], [4.401, 7.62, 5.227], [2.312, 8.982, 5.805], [0.42, 6.954, 6.942], [6.275, 6.438, 11.934], [8.428, 6.353, 7.44], [4.32, 3.797, 9.702], [5.656, 6.439, 7.25], [1.833, 4.647, 13.751], [4.059, 3.789, 8.103], [0.803, 5.815, 13.345], [4.291, 10.154, 12.315], [7.175, 3.309, 9.472], [4.502, 2.638, 5.711], [7.608, 0.792, 7.643], [0.862, 3.185, 7.639], [8.03, 2.126, 8.514], [7.474, 7.148, 11.03], [2.082, 9.592, 10.778], [1.497, 3.175, 10.564], [9.959, 5.845, 7.681], [2.048, 3.235, 6.539], [0.798, 6.412, 11.806], [10.395, 0.1, 8.076], [6.994, 7.048, 9.474], [1.39, 3.783, 9.066], [3.802, 5.15, 5.907], [4.47, 9.656, 9.781], [7.536, 8.65, 11.532], [8.996, 0.065, 7.214], [2.021, 10.252, 13.501], [3.488, 0.351, 13.692], [0.916, 9.347, 7.815], [10.241, 5.613, 10.845], [5.627, 2.812, 9.83], [8.757, 6.146, 11.313], [6.688, 1.162, 6.327], [4.604, 5.342, 10.176], [2.917, 7.122, 7.423], [9.564, 0.281, 14.927], [3.23, 0.522, 20.598], [1.088, 4.131, 20.23], [8.1, 9.648, 18.465], [6.522, 0.681, 24.801], [6.634, 2.524, 16.277], [0.556, 2.882, 17.613], [8.452, 6.458, 23.161], [4.605, 7.101, 18.288], [5.073, 10.413, 18.786], [9.716, 4.417, 22.42], [7.495, 5.827, 14.959], [9.361, 0.882, 19.002], [9.29, 6.565, 15.256], [9.229, 7.685, 16.942], [4.28, 1.917, 18.887], [5.696, 6.562, 20.022], [-0.011, 2.806, 21.462], [5.05, 6.258, 23.67], [8.864, 7.729, 21.004], [5.372, 2.814, 21.835], [1.286, 1.535, 15.557], [3.363, 9.849, 23.629], [6.567, 10.415, 20.062], [10.135, 6.342, 21.894], [7.389, 8.036, 22.455], [3.783, 3.0, 20.617], [8.444, 10.741, 20.636], [7.185, 6.943, 18.709], [6.434, 5.259, 24.645], [2.268, 5.547, 17.756], [0.154, 7.958, 22.925], [5.282, 10.3, 23.61], [2.67, 7.129, 19.081], [6.258, 8.605, 20.789], [7.196, 3.124, 22.711], [6.051, 6.501, 22.015], [0.529, 6.749, 19.254], [3.703, 5.976, 20.392], [1.774, 2.921, 22.546], [2.444, 8.403, 20.759], [2.526, 0.992, 22.373], [5.848, 8.328, 23.781], [6.213, 8.495, 16.187], [9.101, 7.693, 18.937], [4.221, 5.273, 12.817], [6.168, 0.713, 21.994], [4.408, 4.544, 22.648], [0.634, 1.09, 20.403], [3.296, 6.989, 24.173], [2.732, 4.522, 21.498], [-0.071, 9.286, 19.801], [1.819, 10.069, 19.477], [8.331, 9.715, 23.072], [9.675, 1.249, 22.516], [6.13, 2.092, 19.895], [8.687, 2.845, 24.75], [0.304, 10.739, 17.713], [1.623, 6.084, 22.138], [4.243, 1.735, 23.197], [0.327, 4.813, 18.417], [9.137, 2.726, 19.957], [7.964, 1.373, 23.631], [4.107, 3.764, 18.139], [9.941, 9.815, 21.808], [8.088, 4.5, 23.846], [2.614, 8.872, 18.041], [2.575, 1.106, 18.036], [6.302, 4.654, 20.265], [2.246, 8.116, 22.928], [1.241, 10.048, 22.677], [7.574, 3.716, 19.109], [3.938, 3.871, 14.235], [3.638, 1.984, 13.639], [5.1, 1.609, 16.961], [0.22, 9.336, 13.922], [0.519, 3.523, 15.289], [6.166, 8.634, 13.714], [3.964, 7.66, 11.448], [7.782, 4.037, 13.341], [8.066, 0.437, 11.029], [8.133, 9.503, 16.284], [6.837, 4.247, 17.328], [-0.195, 5.177, 16.455], [9.014, 5.22, 19.113], [6.22, 6.345, 16.784], [8.721, 2.886, 15.099], [8.701, 8.352, 14.475], [4.48, 9.613, 16.948], [8.18, 1.794, 12.948], [7.963, 1.875, 17.828], [4.433, 5.375, 15.954]]}, "run_times": ["melt and quench of 2 cells with the learned potential PET-MAD, 64 runs (163 atoms): 2,283 to 5,986 s each on 4 vCPUs (AMD EPYC, Intel Xeon).", "r²SCAN relaxation in VASP, 127 runs (163 atoms): 1,312 to 5,011 s each on 16 vCPUs (AMD EPYC, Intel Xeon).", "HSE06 single point in VASP, 4 runs (163 atoms): 970 to 1,998 s each on 16 vCPUs (AMD EPYC)."]}